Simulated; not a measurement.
{"title": "XeF₂ breaking its Xe–F bond, on bare Al(111)", "sort": "an etchant's dissociation", "process": "chemical etching, by neutral molecules or atoms in a vacuum, with no ions, light or solvent", "equation": "the surface + XeF₂(g) → F (on 1 Al) + XeF (on 1 Al)", "notation": "A star marks an atom that is bound to the rest of the solid, a dot a dangling bond, and (g) one molecule or atom in the gas.", "surface": "bare Al(111).", "molecules": ["XeF₂, xenon difluoride"], "series": [{"series": "A molecule breaks one of its bonds on a bare surface (the surface: bare Al(111))", "what_changes": "the etchant", "here": "XeF₂"}, {"series": "A molecule breaks one of its bonds on a bare surface (the etchant: XeF₂)", "what_changes": "the surface and its site", "here": "bare Al(111)"}], "method": {"slab": "The slab was cut from the bulk crystal, with 4 atomic layers. The lowest 2 are held at the bulk's places. For this record DFT relaxed all but the 32 held atoms of the slab's 64 (Al₆₄), in a periodic cell of 11.28 by 11.28 Å at 120° (1.10 nm²) that is 27.5 Å high.", "dft": "Plane-wave PAW DFT, with a cutoff of 570 eV (around which the plane waves fade out), a 3×3 mesh of k-points centred on Γ, Gaussian smearing of 0.2 eV and a dipole correction. Each gas is one molecule in a box, at the same cutoff. Structures were converged on r²SCAN+rVV10's own forces, to 0.03 eV/Å unless a doubt says otherwise, by our optimiser, in which a learned potential only chooses the next point. Each energy is then a single point with a search for lower electronic states, magnetic ones included. The values in rev-vdW-DF2 and RPBE are such single points on r²SCAN+rVV10's structures, and not those methods' own minima or saddles. RPBE has no dispersion term, so can put a state that dispersion binds, as it does a large adsorbed molecule, far too high.", "search": "Paths were searched with the potential PET-MAD (PET-MAD-S 1.6, learned from r²SCAN without spin), with D3(BJ) added. From 1 choice of reacting atoms it relaxed 80 poses with the bonds half made, tried to climb from 16 of them to saddles, and drove the bonds from 10 other starts, and found 10 paths, repeats included. One of the lowest paths was then tried in DFT. A lower path, or another reaction altogether, may exist. Any barrier between the gas and the path's start wasn't searched for in DFT. Beside those counts, a second search from 34 new starts, with another learned potential, offered DFT no further path. The lowest product was sought from poses of the whole gas, and then by 407 relaxations in another learned potential, with the fragments set down at random sites or as in like cases' products. DFT relaxed 3 of the forms that those searches gave. The times that are listed leave out those searches' runs on the potentials.", "zero_point_terms": "They are harmonic, from the vibrations of 4 atoms at and around the reacting bonds, with all the others held."}, "known_errors": ["This sort of step hasn't been checked against measurements. Where 17 saddles from the same search were set against experiments, mostly for small molecules on silicon and metals, r²SCAN+rVV10's energy from the gas was off by 0.38 eV on average (70% of their mean size), and too low in 16. In a related check of 14 measured bonds of H, O, Cl and I atoms to metals, r²SCAN+rVV10 overbound by a mean 12% (28% in the four with a halogen), where RPBE erred by 5%.", "In a random 44 steps with a whole barrier, a harder search from another seed moved that by a mean 0.04 eV (3%), and lowered no highest saddle by over 0.05 eV, but in two it found only a barrier 0.3 or 0.5 eV (5 or 48%) higher. Of eight with a partial or stray path, it lowered one by 1.05 eV (75% of those barriers' mean). Of 11 with no barrier, it gave a saddle in one. ", "Energies are electronic ones, extrapolated to no smearing, with no zero-point, thermal or entropy terms and no spin–orbit coupling. They hold for this slab and coverage, and the slab's size wasn't varied for this case."], "reacting_bonds": {"mechanism_searched": "One Xe–F bond parts. The halves were drawn towards open atoms of the surface, but are free to end anywhere, or to part further.", "site_and_mechanism": "with only F drawn to Al", "bonds_to_break": ["F66–Xe65"], "pairs_that_the_search_drew_together": ["Al49–F66"]}, "outcome": "No barrier was found along this path. DFT followed it downhill to the reacted state. It starts 0.21 eV below the reactants apart, with the gas's nearest atom 3.3 Å from one of the surface's.", "values": [{"quantity": "barrier from the path's start to its end", "definition": "No saddle was found, in r²SCAN+rVV10. The other methods didn't test that.", "eV": {"r²SCAN+rVV10": 0.0}}, {"quantity": "reaction energy", "definition": "The energy of the path's end less that of the reactants apart. It's negative where the step releases energy. The product is the minimum in which this path ends, and may not be the lowest.", "eV": {"r²SCAN+rVV10": -3.27, "rev-vdW-DF2": -3.18, "RPBE": -2.68}, "agreement": "The slab's 2 methods with dispersion agree on the sign, and span 0.09 eV, or 3% of r²SCAN+rVV10's value. RPBE, without dispersion, has the same sign as r²SCAN+rVV10.", "zero_point_term_to_add_eV": {"r²SCAN+rVV10": -0.01}}], "notes": ["A separate search over sites and conformers found no product of this equation alone that lies more than 0.05 eV below this path's."], "states": {"about": "All of these are r²SCAN+rVV10's, unless a key names another method. An atom's number is its place in the cell, and a bonded neighbour is any atom within about 1.3 times the sum of the covalent radii, which at a saddle can be a mere contact. Energies count from the surface before the step, with any arriving gas far away. Bader's charges are left out where their basins were doubtful, and on a slab with covalent bonds between like atoms, where their signs can mislead. Löwdin's are on another scale, and are too positive by the electrons that their orbitals miss, as their mean shows. Where a molecule has no bound empty level, its LUMO is a state of its box. The dipole is the whole cell's, and is positive where its positive end is on top.", "in_order": [{"state": "the surface before the step", "is": "a minimum", "bonded_neighbours_Å": {"Al49": "9 Al at 2.82 to 2.83"}, "loewdin_charges_e": {"Al49": 0.05, "mean of all atoms": 0.05}, "work_function_eV": 4.14, "dipole_e_Å": 0.0}, {"state": "the arriving gas", "is": "a molecule of XeF₂", "lengths_Å": {"F66–Xe65": 1.99}, "bonded_neighbours_Å": {"Xe65": "F66 1.99, F67 1.99", "F66": "Xe65 1.99"}, "bader_charges_e": {"Xe65": 1.21, "F66": -0.6}, "loewdin_charges_e": {"Xe65": 1.22, "F66": -0.52, "mean of all atoms": 0.06}, "homo_lumo_gap_eV": {"r²SCAN+rVV10": 4.71}}, {"state": "the path's start", "is": "no minimum, but the point from which DFT's free relaxation began, as the potential's search placed it", "energy_eV": -0.21, "lengths_Å": {"F66–Xe65": 2.05, "Al49–F66": 3.34}}, {"state": "the path's end", "is": "a minimum", "energy_eV": -3.27, "lengths_Å": {"F66–Xe65": 3.43, "Al49–F66": 1.68}, "bonded_neighbours_Å": {"Al49": "F66 1.68, 9 Al at 2.85 to 3.06", "Xe65": "F67 2.26, Al52 2.85", "F66": "Al49 1.68"}, "loewdin_charges_e": {"Al49": 0.52, "Xe65": 0.61, "F66": -0.53, "mean of all atoms": 0.05}, "work_function_eV": 6.43, "dipole_e_Å": -1.42, "other_bonds_since_the_reactants": "Al52–Xe65 formed"}]}, "structures": {"about": "Positions in Å of the reacting groups and the atoms that hold them, with the vacuum along +z. The minima and saddles are r²SCAN+rVV10's. The slab is periodic in its plane, so two bonded atoms may be printed a cell apart.", "the path's start": "Al49 0.00 6.51 12.96; Al52 1.41 4.07 12.90; Xe65 0.01 5.31 18.13; F66 -0.36 6.02 16.25; F67 0.38 4.61 19.99", "the path's end": "Al49 -0.01 6.53 13.21; Al52 1.43 4.05 13.06; Xe65 1.61 3.76 15.88; F66 -0.05 6.58 14.89; F67 1.89 3.37 18.09"}, "run_times": ["search for the step's paths with the learned potential PET-MAD and D3(BJ) (67 atoms): 683 s on 16 vCPUs (AMD EPYC).", "starts for a second search with the learned potential PET-MAD and D3(BJ) (67 atoms): 440 s on 8 vCPUs (AMD EPYC).", "searches for saddles and their ends with a learned potential, and not DFT (67 atoms): 14 s on one shared H100.", "r²SCAN+rVV10 relaxation, with the learned potential PET-MAD choosing the steps, 4 runs (64 to 67 atoms): 110 to 463 s each on 16 vCPUs (AMD EPYC 9755, Intel Xeon 6975P-C).", "r²SCAN+rVV10 single point, with a search for lower electronic states, 6 runs (64 to 67 atoms): 128 to 768 s each on 16 vCPUs (AMD EPYC, AMD EPYC 9755, Intel Xeon).", "r²SCAN+rVV10 relaxation of a molecule in the DFT code, with the learned potential PET-MAD choosing the steps (3 atoms): 23 s on 8 vCPUs (AMD EPYC).", "r²SCAN+rVV10 single point of a molecule in the DFT code, with a search for lower electronic states (3 atoms): 21 s on 8 vCPUs (AMD EPYC).", "r²SCAN+rVV10 search for saddles and their ends in the DFT code, with the learned potential PET-MAD choosing the steps (67 atoms): 380 s on 16 vCPUs (AMD EPYC).", "rev-vdW-DF2 single point of a molecule in the DFT code, with a search for lower electronic states (3 atoms): 26 s on 8 vCPUs (Intel Xeon).", "RPBE single point of a molecule in the DFT code, with a search for lower electronic states (3 atoms): 15 s on 8 vCPUs (Intel Xeon).", "rev-vdW-DF2 single point, with a search for lower electronic states, 2 runs (64 to 67 atoms): 80 to 232 s each on 16 vCPUs (AMD EPYC, Intel Xeon).", "RPBE single point, with a search for lower electronic states, 2 runs (64 to 67 atoms): 111 to 116 s each on 16 vCPUs (AMD EPYC, Intel Xeon).", "r²SCAN+rVV10 force constants by finite differences in the DFT code, 2 runs (64 to 67 atoms): 129 to 448 s each on 16 vCPUs (AMD EPYC, Intel Xeon).", "r²SCAN+rVV10 force constants by finite differences in the DFT code (3 atoms): 111 s on 8 vCPUs (Intel Xeon)."]}